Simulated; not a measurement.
{"formula": "Al2GeO5", "space_group": "P-1", "property": "surface energy and band edges", "of": {"face": "(1 0 0)", "termination": "O (out of AlO2), with AlO (out of AlO2) at 0.61 Å and O at 1.02 Å beneath it as cut"}, "method": {"name": "r²SCAN on a slab, with HSE06 for the band edges that are marked so", "program": "dft", "known_error": "In our tests on ten faces, ionisation energies were on average 0.4 eV off in HSE06 and 0.8 in r²SCAN, and up to 1.1 and 1.7 too low (MgO), and seven faces' affinities 0.3 and 0.4 eV off on average, and up to 0.9 and 1.2; the surface energy is untested."}, "notes": ["The band edges are the crystal's own, and leave out the face's states in the gap.", "The cut isn't flat, but goes round some atoms.", "The cut breaks 21.4 Al–O (1.87 to 1.96 Å) bonds per nm², for the two new faces together.", "The slab is bare and stoichiometric. A learned potential (PET-OMat) chose its cut and starting positions, from which r²SCAN relaxed it, with its middle held. A reconstruction may have been missed.", "The remaining notes are on the crystal's structure and ground state.", "The gap in r²SCAN is typically 20 to 30% too narrow, by our tests."], "caution": "Some of these results are doubtful; see the notes after them.", "values": {"surface_energy_J_per_m2": 1.75, "ionisation_energy_eV": 8.44, "electron_affinity_eV": 3.58, "ionisation_energy_hse06_eV": 9.31, "electron_affinity_hse06_eV": 3.26, "gap_at_face_eV": 4.27, "filled_surface_states_above_valence_top_eV": 0.59, "tensile_surface_stress_averaged_over_directions_N_per_m": -0.6, "outer_atoms_move_out_from_slab_middle_A": {"O": -0.01}}, "structure": {"cell": {"a": 5.641, "b": 7.262, "c": 8.03, "alpha": 73.91, "beta": 89.86, "gamma": 78.86}, "sites": [["Al", "2i", 0.0446, 0.3177, 0.2971], ["Al", "2i", 0.1409, 0.9025, 0.3898], ["Al", "2i", 0.3392, 0.1078, 0.0885], ["Al", "2i", 0.4484, 0.7083, 0.6974], ["Ge", "2i", 0.2059, 0.7015, 0.066], ["Ge", "2i", 0.309, 0.2944, 0.6679], ["O", "2i", 0.048, 0.2918, 0.0597], ["O", "2i", 0.0583, 0.2833, 0.5475], ["O", "2i", 0.1367, 0.8826, 0.631], ["O", "2i", 0.1639, 0.8989, 0.159], ["O", "2i", 0.2519, 0.5117, 0.7326], ["O", "2i", 0.258, 0.4882, 0.2438], ["O", "2i", 0.3215, 0.1185, 0.3183], ["O", "2i", 0.3732, 0.1029, 0.8625], ["O", "2i", 0.4425, 0.7256, 0.4607], ["O", "2i", 0.4465, 0.7171, 0.9284]], "relaxed_in": "r²SCAN", "starting_structure": "a guess, made by putting other elements into another crystal's structure, and relaxing or resizing it with learned potentials", "slab": {"atoms": 96, "thickness_A": 16.6, "surface_cell": {"a": 7.26, "b": 8.03, "gamma": 73.9}}}, "ground_state": {"method": "r²SCAN", "program": "dft", "energy_above_hull_meV_per_atom": 0, "magnetic_order": "none"}, "notes_on_the_results": {"notes": ["Relaxing forms new Al–O bonds of 1.79 Å in place of severed ones.", "It moves O atoms by up to 1.5 Å, so the values are of a face that has rearranged, and may no longer end as it was cut."]}, "run_times": {"this_property": ["The learned potential PET-OMat, first guess at the structure, which DFT may not use (32 atoms): 9 s on 4 vCPUs (AMD EPYC).", "The learned potential PET-OMat, screening and relaxations of candidate slabs, 3 runs (at most 128 atoms): from 2.5 min (1 face) to 14 min (14 faces) on 16 vCPUs (Intel Xeon), summing to 22 min.", "r²SCAN relaxation in a fixed cell, 6 runs (cell with vacuum): from 10 s (64 atoms, 6 k-points, 5 steps) to 42 s (96 atoms, 6 k-points, 6 steps) on 16 vCPUs, summing to 2.9 min.", "r²SCAN single point, 12 runs: from 5 s (64 atoms, 4 k-points, cell with vacuum) to 43 s (96 atoms, 12 k-points, cell with vacuum) on 16 vCPUs, summing to 3.3 min.", "r²SCAN single point with band energies, 3 runs (96 atoms, cell with vacuum): from 50 s (9 k-points, bands at 20 k-points) to 76 s (12 k-points, bands at 29 k-points) on 16 vCPUs (Intel Xeon), summing to 3.1 min.", "r²SCAN single point with band energies, 2 runs (32 atoms, bands at 1 k-point): 13 s (18 k-points) and 17 s (24 k-points) on 4 vCPUs (Intel Xeon).", "HSE06 single point with band energies (32 atoms, 18 k-points, bands at 1 k-point): 19 s on 16 vCPUs (AMD EPYC).", "HSE06 single point, 3 runs (64 atoms, cell with vacuum): from 29 s (4 k-points) to 58 s (6 k-points) on 16 vCPUs, summing to 2.1 min.", "Together these used 8.9 vCPU-hours.", "These runs were for 3 cuts of its faces together."]}}